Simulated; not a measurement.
{"film": "amorphous InGaZnO₄ of low density (5.53 g/cm³)", "defect": "one added H", "method": "Plane-wave PAW DFT in VASP 6.6.1, with the potentials In_d, Ga_d_GW, Zn, O and H, at 450 eV, in a periodic amorphous cell of about 72 metal atoms, made self-consistent at the one k-point (¼, ¼, ¼). Each run begins with a rough one in PBEsol, which in a charged cell gives a BRMIX warning, as it starts from neutral atoms. Every run is a single point at a structure that r²SCAN relaxed in our DFT code, in a cell that a learned potential had quenched. A defect's structure is a minimum from a search about one site. It needn't be the lowest there, nor its charge the stable one. The cell has one defect for about 100 O, and a uniform background cancels any charge. Its O are matched to the perfect film's by the least movement, which also names any vacant site, and a distance from the defect is from the nearest of that site and its H. r²SCAN and LAK are meta-GGAs, and HSE06 is a screened hybrid. A quadrupole coupling, as NMR sees it, is C_Q = eQV_zz/h, where V_zz is the largest principal value in size of the electric field gradient at the nucleus, with the atoms at rest and no spin. η is that tensor's asymmetry, from 0 to 1, and near 1 the sign of C_Q means little. Q is 2.85783 for ²H, −25.58 for ¹⁷O, 772 for ¹¹⁵In, 107 for ⁷¹Ga and 122 for ⁶⁷Zn, in mb (Pyykkö, Mol. Phys. 116, 1328, 2018), the last good to 8%. The cores are frozen, so their polarisation is left out. The atoms described are any H, any hydroxyl's O, the nearest metal to any H on metal and, where electrons are trapped, the nearby metal or pair of metals whose spheres gain most s electrons in r²SCAN. Beside an H, those must also match the metals that hold the electrons in our DFT code. If that leaves no O or no metal, the most changed one is added, which is that within 4 Å whose 1s level the defect moves most, up or down. In, Ga and Zn count as bonded to O within 2.65, 2.35 and 2.5 Å, and to H within 2.45, 2.2 and 2.25, and H to O within 1.3.", "film's_making": "The film is modelled by 8 cubic, periodic and stoichiometric cells of 168 atoms, with no surface and no hydrogen of their own. A learned potential cooled each from a melt, at 10 K/ps from 1,900 to 700 K, in a swollen box that it then released, which left it less dense, with wider voids. r²SCAN relaxed the cells to zero pressure, though a cube keeps a shear stress of about 1 GPa, and aged them: it put a vacancy (neutral, and +2) or a proton at each O, or a hydride beside each metal atom, relaxed, undid that and relaxed again, and kept any form that was over 0.04 eV lower with no O–O or metal–metal bond. A wider search can still find lower ones. A sputtered or ALD film isn't made so, and its structure may differ.", "known_errors": "Against PySCF's r²SCAN with all electrons in 11 small molecules, the gradients at In, Ga and Zn were on average 10 to 12% too small with the usual potentials, and 2 to 4% with semicore ones, which free the next s and p shells. With either they were about 4% too small at O, and 3% too large at H. In four cells of amorphous InGaZnO₄, semicore potentials raised In's by 10%, Ga's by 9% and Zn's by 4%. No value here is corrected for that. In five defects' cells with the usual potentials, a cutoff of 600 eV or four k-points moved an element's in r²SCAN by under 1% on average. No larger cell was tried, and no second code has repeated a film.", "lab_check": "Against seven measured couplings of Zn, Ga and O in crystalline oxides and hydroxides, r²SCAN's median miss was 20%, which misses our bar of 15%, LAK's 20% and HSE06's 18%. r²SCAN's were 20 to 26% too small at three Ga, 43% at the one Zn, and up to 17% too large at three O. With semicore potentials, which we tried afterwards, its median miss was 18%. We found none at In or H, or in a film.", "series": "Quadrupole couplings: added H atoms in amorphous InGaZnO₄ of low density (5.53 g/cm³)", "cell": {"name": "cell 6, site 156", "atoms_with_no_defect": "In24 Ga24 Zn24 O96", "side_Å": 13.27, "film's_density_g/cm³": 5.53}, "charge": "−1", "hydrogen_is": "H on metal", "atoms_within_4_Å_of_the_defect_or_described_below,_by_their_numbers_in_this_cell,_xyz_in_Å": "H 168: 0.00 0.00 0.00; Zn 61: 0.51 -1.27 1.02; In 23: 0.22 1.68 0.83; O 73: 1.33 -1.95 -0.71; O 156: -0.71 0.36 2.42; O 95: -1.21 -0.79 -2.21; O 113: 2.39 1.20 0.22; O 85: -0.21 2.58 -1.16; Zn 53: 2.63 -0.31 -1.09; In 10: -0.30 1.06 -2.65; O 133: -1.05 -2.41 1.54; O 143: 1.65 0.30 -2.73; O 131: -1.76 2.55 1.23; In 3: -0.24 -2.64 -2.10; Zn 58: -2.13 2.62 -0.62; Ga 25: -3.00 -0.47 -1.89; Ga 47: -2.53 -2.51 0.46; O 94: 1.09 -1.97 2.83; O 134: -2.84 1.34 -1.90; O 101: 1.19 2.26 2.64; O 163: -3.51 -1.09 -0.20; In 5: -2.78 1.13 2.45; In 22: -1.17 -1.43 3.50; Zn 56: 3.03 1.47 2.11", "about_this_form": ["This form came from a search for H on metal, which usually isn't the lowest at this charge: in r²SCAN a hydroxyl beside a metal–metal bond is often lower."], "nuclei": [{"nucleus": "²H of atom 168", "is": "an H on metal", "neighbours_(and_how_many_O_each_metal_has)": "Zn at 1.71 Å (4 O), In at 1.89 Å (5 O); nearest O at 2.46 and 2.55 Å", "C_Q_MHz": {"r²SCAN": 0.044, "LAK": 0.045, "HSE06": 0.045}, "η": {"r²SCAN": 0.72, "LAK": 0.72, "HSE06": 0.71}}, {"nucleus": "¹⁷O of atom 156", "is": "the most changed O within 4 Å", "neighbours_(and_how_many_O_each_metal_has)": "In at 2.15 Å (6 O), In at 2.18 Å (5 O), In at 2.21 Å (5 O), In at 2.26 Å (5 O), Zn at 2.47 Å (4 O)", "from_the_defect_Å": 2.55, "in_the_perfect_film": "Zn at 1.98 Å (4 O), In at 2.15 Å (6 O), In at 2.40 Å (6 O), In at 2.40 Å (5 O)", "moved_from_there_Å": 0.71, "in_the_perfect_film_in_r²SCAN": {"C_Q_MHz": 3.9, "η": 0.78}, "C_Q_MHz": {"r²SCAN": -0.56, "LAK": -0.52, "HSE06": -0.61}, "η": {"r²SCAN": 0.42, "LAK": 0.2, "HSE06": 0.54}}, {"nucleus": "⁶⁷Zn of atom 61", "is": "the nearest metal to an H on metal", "neighbours": "O at 2.01, 2.02, 2.03 and 2.47 Å; H at 1.71 Å; nearest metal Zn at 2.81 Å", "from_the_defect_Å": 1.71, "in_the_perfect_film": "O at 1.94, 1.98, 2.05 and 2.07 Å; nearest metal Zn at 2.83 Å", "moved_from_there_Å": 0.05, "in_the_perfect_film_in_r²SCAN": {"C_Q_MHz": -21.9, "η": 0.64}, "C_Q_MHz": {"r²SCAN": -18.4, "LAK": -18.9, "HSE06": -19.3}, "η": {"r²SCAN": 0.63, "LAK": 0.65, "HSE06": 0.61}}], "other_atoms_within_4_Å": {"columns": "the atom (and its neighbours), its distance from the defect in Å, C_Q in MHz in the perfect film in r²SCAN, the same here in r²SCAN, LAK and HSE06, and η here in r²SCAN", "rows": ["In 23 (5 O and 1 H, was 6 O) 1.89 214 -137 -137 -142 0.82", "O 73 (InGaZn2) 2.46 2.70 2.47 2.33 2.61 0.25", "O 95 (In2Ga) 2.64 4.91 5.60 5.13 5.86 0.12", "O 113 (In2Zn2) 2.68 1.47 1.71 1.53 1.80 0.43", "O 85 (In3Zn) 2.84 2.01 1.97 1.87 2.14 0.99", "Zn 53 (4 O, was 5 O) 2.86 -17.7 -16.6 -17.0 -17.2 0.61", "In 10 (4 O) 2.87 -187 -151 -149 -160 0.55", "O 133 (InGaZn2) 3.05 -3.68 -3.33 -3.24 -3.42 0.68", "O 143 (InGaZn) 3.20 5.13 5.25 4.81 5.51 0.57", "O 131 (In2Zn) 3.34 2.01 2.03 2.01 2.03 0.78", "In 3 (5 O) 3.39 177 192 190 206 0.38", "Zn 58 (4 O) 3.44 31.0 28.1 28.5 28.6 0.29", "Ga 25 (4 O) 3.58 7.5 5.0 4.9 5.1 0.88", "Ga 47 (4 O) 3.59 -13.5 13.3 13.4 13.8 0.97", "O 94 (InGaZn2) 3.61 -3.70 -3.64 -3.42 -3.81 0.58", "O 134 (InGaZn) 3.67 3.97 4.00 3.69 4.20 0.50", "O 101 (In3Zn) 3.67 -2.94 -2.10 -2.04 -2.18 0.54", "O 163 (InGa2) 3.68 5.63 5.73 5.29 6.01 0.32", "In 5 (5 O) 3.87 -310 278 273 294 0.70", "In 22 (6 O) 3.96 206 -145 -142 -153 0.95", "Zn 56 (4 O) 3.97 -23.7 -21.9 -22.1 -22.8 0.80"]}, "run_times": ["r²SCAN ground state, with core levels and field gradients, in VASP, 2 runs (168 to 169 atoms): 640 to 847 s each on 16 vCPUs (Intel Xeon).", "LAK ground state, with core levels and field gradients, in VASP (169 atoms): 1,157 s on 16 vCPUs (AMD EPYC).", "HSE06 ground state, with core levels and field gradients, in VASP (169 atoms): 4,018 s on 16 vCPUs (AMD EPYC)."]}